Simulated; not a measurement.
{"formula": "YAu2Sb", "space_group": "R3m", "property": "Mössbauer parameters", "of": {"nucleus": "121Sb"}, "method": {"name": "r²SCAN", "program": "dft", "known_error": "In our tests its isomer shifts missed 16 measured ones by 0.5 mm/s on average, and its quadrupole couplings missed 83 measured ones of various elements, three of them Sb's, by 10% in the median."}, "notes": ["The parameters are for atoms at rest. Velocities are for the γ ray of 37.13 keV. The coupling is eQVzz, for the ground level's tabulated quadrupole moment Q of −543 mb (Stone, IAEA, INDC(NDS)-0833, 2021).", "The isomer shift is against InSb, from the density at the nucleus by a straight line that is fitted to the measured shifts of 16 sites. In our tests that line put InSb itself at +0.47 mm/s, and not at zero. How well it ranks similar crystals hasn't been tested.", "Spin–orbit coupling is left out, which can move the gradients at and beside Au and Sb. In our tests it moved some heavy elements' by next to nothing, and Bi's in Bi₂Se₃ by over half."], "values": {"sites": {"Sb": {"isomer_shift_mm_per_s": 0.36, "quadrupole_coupling_mm_per_s": 9.45, "Vzz_1e21_V_per_m2": -21.5, "asymmetry": 0, "Vzz_axis": "along c (towards a neighbouring Y)"}}}, "structure": {"cell": {"a": 4.647, "c": 15.519}, "sites": [["Y", "3a", 0, 0, 0], ["Au", "3a", 0, 0, 0.2287], ["Au", "3a", 0, 0, 0.4093], ["Sb", "3a", 0, 0, 0.8023]], "relaxed_in": "r²SCAN", "starting_structure": "a calculated one from the Alexandria database"}, "ground_state": {"method": "r²SCAN", "program": "dft", "energy_above_hull_meV_per_atom": 98, "magnetic_order": "none"}, "notes_on_the_results": {"notes": ["By Löwdin's projections, Sb's valence shell holds 1.67 s and 3.90 p electrons, of which the p orbital along the axis of Vzz holds 1.37 electrons, and the two across it 1.26 each on average. These counts move charge from anions to cations, so they compare only between sites with like neighbours, and to about 0.03 electron. In our tests an imbalance of under 0.2 electron followed the gradient poorly. In a few test crystals an s electron was worth about −19 mm/s of shift, and a p electron +1."]}, "run_times": {"this_property": ["r²SCAN single point with electric field gradients, 2 runs (4 atoms): 31 s (12,096 k-points) and 31 s (5,324 k-points) on 16 vCPUs (Intel Xeon).", "r²SCAN single point (4 atoms, 2,560 k-points): 40 s on 4 vCPUs (Intel Xeon).", "Together these used 19 vCPU-minutes."]}}